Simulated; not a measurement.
{"formula": "Ba4BiSbO", "space_group": "I4mm", "property": "refractive index and optical absorption", "method": {"name": "r²SCAN with spin–orbit coupling, by independent particles, with the shift that would give HSE06's gap without the coupling, and without excitons, local fields or phonons", "program": "dft", "known_error": "In our tests it missed 15 measured gaps of compounds of Tl, Pb or Bi by 0.4 eV on average, mostly too low, and eight refractive indices were 4% too high."}, "notes": ["Each transition is smeared by 0.1 eV, which limits how well an onset is placed.", "The remaining notes are on the crystal's structure and ground state.", "The ground state's two gaps alone don't show whether spin–orbit coupling has inverted the bands.", "Without spin–orbit coupling, the gap in r²SCAN+rVV10 of a compound of Pb, Bi or Po can be far wider than the real one, as it is in PbTe and Bi₂Te₃.", "With spin–orbit coupling a gap in r²SCAN+rVV10 is usually too narrow, unless the bands are inverted, so it needn't be nearer the real one than the gap without."], "caution": "Some of these results are doubtful; see the notes after them.", "structure": {"cell": {"a": 5.237, "c": 18.701}, "sites": [["Ba", "2a", 0, 0, 0], ["Ba", "2a", 0, 0, 0.3462], ["Ba", "4b", 0, 0.5, 0.1625], ["Bi", "2a", 0, 0, 0.8028], ["Sb", "2a", 0, 0, 0.5291], ["O", "2a", 0, 0, 0.1426]], "relaxed_in": "r²SCAN+rVV10", "starting_structure": "a calculated one, made by putting other elements into a structure from the Materials Project or the Crystallography Open Database and relaxing it with the learned potential PET-OMat"}, "values": {"refractive_index_at_long_wavelengths": 2.95, "electronic_permittivity": 8.69, "refractive_index_at_589_nm": 3.56, "refractive_index_at_589_nm_by_polarisation": {"across c": 3.49, "along c": 3.7}, "birefringence_at_long_wavelengths": 0.091, "birefringence_at_589_nm": 0.211, "abbe_number": null, "onset_of_direct_absorption_at_1_per_μm_eV": 0.85, "onset_above_band_gap_eV": 0.1, "onset_of_direct_absorption_at_10_per_μm_eV": 1.88, "direct_absorption_at_589_nm_per_μm": 16, "efficiency_of_an_ideal_solar_cell_0.5_μm_thick_by_direct_absorption_percent": 22.5}, "ground_state": {"method": "r²SCAN+rVV10", "program": "dft", "energy_above_hull_meV_per_atom": 0, "magnetic_order": "none"}, "notes_on_the_results": {"notes": ["Every transition is moved up by 0.20 eV, which without the coupling would make the least direct gap 1.12 eV, as in HSE06. The coupling narrows r²SCAN's least direct gap by 0.37 eV, to 0.55 eV, which the shift makes 0.75 eV. It narrows r²SCAN's band gap by 0.37 eV, and the same change turns the 1.12 eV in HSE06 into 0.75 eV.", "Some polarisation reaches 1 per μm at 0.80 eV, and at 1.44 eV all of them do, a spread of 0.64 eV. By axis, it is first reached at 0.80 eV across c and 1.44 eV along c.", "Up to 8 eV, the mean ε₂, smoothed, has peaks of 8.6 at 2.5 eV and 8.0 at 4.2 eV.", "Light of 589 nm lies above the direct gap, so the index there is the real part of a complex one, which we haven't tested and which can change fast with the wavelength. The mean index doesn't rise from 656 nm to 486, where it is 3.40 and 3.13, so it has no Abbe number.", "Sunlight (AM1.5G) offers 57.8 mA/cm² above the band gap of 0.75 eV, of which a film 500 nm thick on a mirror, with no reflection at its front, absorbs 52.4. With only the radiative loss of a perfect absorber with that gap, a film's efficiency would be 22.5%.", "Without the coupling, by the same functional and shift, absorption would reach 1 per μm at 1.16 eV, which is 0.04 eV above its band gap of 1.12 eV; the spread between polarisations would be 0.60 eV; at 589 nm the absorption would be 13 per μm and the index 3.49; a film's efficiency would be 31.6%.", "The coupling could be strong enough here to have inverted the bands, which this crystal's symmetry wouldn't show. If it has, this isn't an ordinary insulator's spectrum."]}, "run_times": {"this_property": ["r²SCAN single point, 2 runs (7 atoms): 7 s (36 k-points) and 25 s (147 k-points) on 4 vCPUs.", "r²SCAN single point with band energies, 2 runs (7 atoms, 36 k-points): 15 s (bands at 10 k-points) and 20 s (bands at 50 k-points) on 4 vCPUs.", "HSE06 single point with band energies (7 atoms, 75 k-points, bands at 2 k-points): 17 s on 16 vCPUs (AMD EPYC).", "r²SCAN+SOC single point with band energies (7 atoms, 36 k-points, with a search for the band edges over many further k-points): 28 s on 4 vCPUs (AMD EPYC 9R45).", "r²SCAN+SOC ground state and band symmetries (7 atoms, 6×6×6 k-mesh): 34 s on 16 vCPUs (AMD EPYC).", "r²SCAN+SOC single point with independent-particle optics (7 atoms, 147 k-points, 9,408-point k-mesh for the optics, 128 empty bands): 30 min on 32 vCPUs (AMD EPYC).", "r²SCAN single point with independent-particle optics (7 atoms, 147 k-points, 9,408-point k-mesh for the optics, 64 empty bands): 5.2 min on 16 vCPUs (AMD EPYC).", "r²SCAN single point with independent-particle optics (7 atoms, 64 k-points, 64 empty bands): 2.9 min on 4 vCPUs (AMD EPYC).", "Together these used 18 vCPU-hours."]}}